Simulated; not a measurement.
{"formula": "RbK2SnSb3", "space_group": "Cm", "property": "electric field gradients and quadrupole couplings", "method": {"name": "r²SCAN+rVV10", "program": "dft", "known_error": "These runs use's own PAW data, which differ from the ground state's."}, "notes": ["The gradients are for atoms at rest. Vzz is the tensor's principal value of largest size. A coupling is the size of eQVzz/h, for the isotope's tabulated quadrupole moment Q (Stone, IAEA, INDC(NDS)-0833, 2021). A site's number counts its element's sites in the structure's order.", "Spin–orbit coupling is left out, which can move the gradients at and beside Sn and Sb. In our tests it moved some heavy elements' by next to nothing, and Bi's in Bi₂Se₃ by over half."], "caution": "Some of these results are doubtful; see the notes after them.", "values": {"sites": {"Rb": {"Vzz_1e21_V_per_m2": -3.19, "asymmetry": 0.32, "isotope": "87Rb", "quadrupole_coupling_size_MHz": 10.3, "highest_NQR_line_MHz": 5.24}, "K1": {"Vzz_1e21_V_per_m2": 0.88, "asymmetry": 0.83, "isotope": "39K", "quadrupole_coupling_size_MHz": 1.29, "highest_NQR_line_MHz": 0.713}, "K2": {"Vzz_1e21_V_per_m2": -0.24, "asymmetry": 0.94, "isotope": "39K", "quadrupole_coupling_size_MHz": 0.354, "highest_NQR_line_MHz": 0.202}, "Sn": {"Vzz_1e21_V_per_m2": -16.7, "asymmetry": 0.4}, "Sb1": {"Vzz_1e21_V_per_m2": -51.6, "asymmetry": 0.35, "Vzz_axis": "at 90° to its shortest bond (to Sb)", "isotope": "121Sb", "quadrupole_coupling_size_MHz": 677, "highest_NQR_line_MHz": 199}, "Sb2": {"Vzz_1e21_V_per_m2": -24.9, "asymmetry": 0.41, "Vzz_axis": "at 85° to its shortest bond (to Sn)", "isotope": "121Sb", "quadrupole_coupling_size_MHz": 327, "highest_NQR_line_MHz": 95.2}, "Sb3": {"Vzz_1e21_V_per_m2": -32.5, "asymmetry": 0.44, "Vzz_axis": "at 80° to its shortest bond (to Sb)", "isotope": "121Sb", "quadrupole_coupling_size_MHz": 427, "highest_NQR_line_MHz": 124}}}, "structure": {"cell": {"a": 17.741, "b": 4.305, "c": 7.076, "beta": 96.59}, "sites": [["Rb", "2a", 0, 0, 0], ["K", "2a", 0.2897, 0, 0.7381], ["K", "2a", 0.703, 0, 0.2461], ["Sn", "2a", 0.0862, 0, 0.4903], ["Sb", "2a", 0.3663, 0, 0.2523], ["Sb", "2a", 0.6276, 0, 0.7503], ["Sb", "2a", 0.9207, 0, 0.5009]], "relaxed_in": "r²SCAN+rVV10", "starting_structure": "a calculated one, made by putting other elements into a structure from the Materials Project or the Crystallography Open Database and relaxing it with the learned potential PET-OMat"}, "ground_state": {"method": "r²SCAN+rVV10", "program": "dft", "energy_above_hull_meV_per_atom": 18, "magnetic_order": "none"}, "notes_on_the_results": {"notes": ["By Löwdin's projections in the DFT code, Sb1's p orbital along the axis of Vzz holds 1.74 electrons, and the two across it 1.06 each on average; Sb2's p orbital along the axis of Vzz holds 1.63 electrons, and the two across it 1.19 each on average; Sb3's p orbital along the axis of Vzz holds 1.42 electrons, and the two across it 1.01 each on average. These counts move charge from anions to cations, so they compare only between sites with like neighbours, and to about 0.03 electron. In our tests such counts followed large changes of a gradient, but not always those of about 10%.", "At Rb, K1, K2 and Sn, a coarser mesh of k-points may change the gradient by up to a quarter, or by 0.04 × 10²¹ V/m² where it is small.", "Where the asymmetry is near 1, Vzz's sign and axis say little.", "The remaining notes are on the crystal's structure and ground state.", "The ground state's bands, in r²SCAN+rVV10, touch or overlap only slightly, and that functional can close a real gap."]}, "run_times": {"this_property": ["r²SCAN+rVV10 single point with electric field gradients (7 atoms, 1,600 k-points): 2.0 min on 16 vCPUs (Intel Xeon).", "r²SCAN+rVV10 single point with electric field gradients on a coarser k-mesh as a check (7 atoms, 756 k-points): 1.8 min on 4 vCPUs (Intel Xeon).", "r²SCAN+rVV10 single point (7 atoms, 162 k-points): 56 s on 4 vCPUs (Intel Xeon).", "Together these used 44 vCPU-minutes."]}}